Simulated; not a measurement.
{"formula": "KLaTe2", "space_group": "R-3m", "property": "point defect", "of": {"defect": "Nd on La's site"}, "method": {"name": "r²SCAN+rVV10 supercell at one k-point, searched from several starting structures in PBEsol, corrected for its size, and set against HSE06's band edges, with the 4f electrons of Nd held in the core, as many as Nd³⁺ has", "program": "VASP 6.6.1, with our DFT code for the band edges and the permittivity, and pydefect 0.10.1 for the correction", "known_error": "This sort of defect wasn't checked systematically, but donors' levels deeper than 0.1 eV were 0.4 eV from measured ones on average, and anion vacancies' 0.6 eV; any level at which the 4f shell of Nd gains or loses an electron is missing, and so is any charge that needs one; formation energies were 0.5 eV off for Schottky and Frenkel pairs, nearly all in halides, and a like calculation of neutral oxygen vacancies was 0.8 eV off."}, "notes": ["Charges from +2 to −2 were calculated, in a supercell of 48 atoms whose images lie 12.7 Å apart. There, at one mean-value k-point, away from Γ, VASP relaxed 16 defect structures with PBEsol, and then, with r²SCAN+rVV10, the best at each charge that the defect held. A relaxation stops, often at its first step in the second functional, once it is predicted to gain under 4 meV more in the first or 8 meV in the second, and that gain is counted. One that runs out of steps may have up to 50 meV left. The size correction (after Kumagai and Oba) uses a static permittivity of 7.5 to 13.7 by axis.", "An electron that might trap itself beside it wasn't sought. Only the nearest neighbours are listed, so longer bonds may be left out.", "The remaining notes are on the crystal's structure and ground state.", "The gap in r²SCAN+rVV10 is typically 20 to 30% too narrow, by our tests.", "With spin–orbit coupling a gap in r²SCAN+rVV10 is usually too narrow, so it needn't be nearer the real one than the gap without."], "caution": "Some of these results are doubtful; see the notes after them.", "values": {"host_band_gap_eV": 2.2, "stable_charges": [0], "transition_levels": [], "formation_energy_with_fermi_level_at_valence_band_top_eV": {"+2": 0.71, "0": 0.04}, "formation_energy_with_fermi_level_in_mid_gap_eV": 0.04, "growth_for_these_energies": {"favours_the_defect": "most", "chemical_potentials_from_elements_at_0_K_eV": {"Nd": -0.41, "La": -0.69}, "in_equilibrium_with": ["solid KNdTe₂ from the Materials Project"]}}, "structure": {"cell": {"a": 4.686, "c": 24.219}, "sites": [["K", "3a", 0, 0, 0], ["La", "3b", 0, 0, 0.5], ["Te", "6c", 0, 0, 0.2402]], "relaxed_in": "r²SCAN+rVV10", "starting_structure": "a measured one from the Crystallography Open Database"}, "ground_state": {"method": "r²SCAN+rVV10", "program": "our DFT code", "energy_above_hull_meV_per_atom": 0, "magnetic_order": "none"}, "notes_on_the_results": {"notes": ["Aligned by the mean electrostatic potential, HSE06's valence-band top lies 0.18 eV below r²SCAN+rVV10's, and its conduction-band bottom 0.11 eV above r²SCAN+rVV10's, whose gap is 1.91 eV with the supercell's settings. These values leave out spin–orbit coupling, which narrows the ground state's gap by 0.25 eV. Unless it is said below, a deep level stays put while those edges move, so its depth changes by that edge's shift.", "The defect is neutral at every Fermi level, with no level in the gap. No positive state was found to be stable in the gap (though the crossing (+2/0) lies only 0.34 eV inside the valence band).", "At a charge of 0, it has 6 Te at 3.20 Å, where La had 6 Te at 3.24 Å.", "At a charge of +2 it or the atoms near it can rearrange, but the best such structure that was found misses being stable by 0.68 eV where it comes nearest: it has 6 Te at 3.02 to 3.21 Å, where La had 6 Te at 3.24 Å, and lies 0.5 Å off the site, and 2 Te atoms have moved 0.8 Å towards the defect's site, and two Te have formed a bond of 2.86 Å.", "The 4f electrons of Nd are held in the core, so any band edge, level or trapping that they would bring is left out. Much of the conduction-band bottom lies on La, whose 4f levels r²SCAN+rVV10 misplaces, so the defect's levels are less sure than usual."]}, "run_times": {"this_property": ["Our DFT code, r²SCAN single point, 2 runs (4 atoms): 5 s (64 k-points) and 7 s (256 k-points) on 4 vCPUs (AMD EPYC).", "Our DFT code, r²SCAN single point with band energies, 2 runs (4 atoms, 64 k-points): 5 s (bands at 13 k-points) and 7 s (bands at 48 k-points) on 4 vCPUs (AMD EPYC).", "Our DFT code, HSE06 single point with band energies (4 atoms, 64 k-points, bands at 1 k-point): 24 s on 16 vCPUs (AMD EPYC).", "Our DFT code, r²SCAN single point with band energies (4 atoms, 108 k-points, bands at 4 k-points): 6 s on 4 vCPUs (AMD EPYC).", "Our DFT code, r²SCAN DFPT Γ-point phonons, permittivity and Born charges with their ground state (4 atoms, 108 k-points, further k-points of its own for the field's response): 29 s on 4 vCPUs (AMD EPYC).", "pydefect, finite-size charge corrections, 17 runs: 2 to 5 s each on 4 vCPUs (AMD EPYC), summing to 46 s.", "Its runs, timed or not, include those on the perfect crystal, and any on an element, but not those behind its hull of competing phases."]}}